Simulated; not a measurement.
{"material": "amorphous Si₇₃Ba₁₇Al₁₀ oxynitride with 63% N", "family": "silicate glasses and oxynitrides", "design": {"base": "Si", "second": "Al", "second_percent": 10, "third": "Ba", "third_percent": 17, "fourth": null, "fourth_percent": 0, "nitrogen": 63}, "nominal_atomic_percent": {"Al": 4.25, "Ba": 7.22, "N": 36.23, "O": 21.28, "Si": 31.02}, "method": "One cell of this glass, which learned potentials quenched from the melt and DFT then relaxed. One cell's values scatter about the glass's. Springs kept the hot anions from pairing. So fast a quench leaves more disorder than a real glass has, and the composition may really crystallise or unmix. VASP then calculated the cells in r²SCAN+rVV10 at one k-point, without spin. A cell counts as relaxed if no force is over 0.15 eV/Å. A learned potential proposes how the ions follow a strain or a field, and directions in which it slides are pinned. That can leave one cell's modulus a fifth too high. The moduli are Voigt's averages, an upper bound. Neighbours are counted within 1.32 times the cation's usual distance to its three nearest anions, and their means are over the cations. The mean bond length averages each kind of bond's median. The formation energy is from the elements' crystals and molecules, whose runs had their own cutoff and k-meshes, with no correction. The electrons' responses are plain r²SCAN's. The spectrum is of independent electrons on a finer mesh, with the empty bands raised by HSE06's shift. Tauc's line is fitted where α is 30,000 to 200,000 per cm, and no gap is given where it ends well below the cells' lowest transitions. The index is at 633 nm, from ε∞ in a finite field, with that spectrum's dispersion.", "check_against_measurements": {"summary": "Against measurements on dense films and bulk glasses of oxides and oxynitrides, this method's mean error, and its root-mean-square error in a change, were: density 1% low and 5% (45 cases); Young's modulus 18% low and 21% (29 cases); index 1% high and 3% (34 cases); dielectric constant κ 3% low and 37% (76 cases); Tauc gap 13% low and 23% (31 cases, and 1 with no value). Over amorphous materials of all sorts, they were 1% high and 2% for 50 bond lengths, and 1% high and 13% for 53 coordination numbers. No formation energy or thermal conductivity was compared.", "properties": {"density": {"bar": "met", "least_change_taken_as_resolved": "12%"}, "Young's modulus": {"bar": "missed, with an error in a change of 21% (23% among films), against a bar of 11% and 64% for predicting no change", "least_change_taken_as_resolved": "26%"}, "refractive index": {"bar": "missed, with an error in a change of 4.1% among films, against a bar of 3.5% and 19% for predicting no change", "least_change_taken_as_resolved": "7%"}, "dielectric constant κ": {"bar": "missed, with an error in a change of 37% (45% among films), against a bar of 15% and 90% for predicting no change", "least_change_taken_as_resolved": "57%"}, "Tauc gap": {"bar": "missed, with an error in a change of 23%, against a bar of 9% and 39% for predicting no change", "least_change_taken_as_resolved": "26%"}, "mean bond length": {"bar": "missed, with an error in a change of 2.7% among films, against a bar of 2% and 22% for predicting no change", "least_change_taken_as_resolved": "4%"}, "mean coordination number": {"bar": "missed, with an error in a change of 13% (15% among films), against a bar of 10% and 69% for predicting no change", "least_change_taken_as_resolved": "17%"}}}, "atoms_in_the_cell": {"Al": 4, "Ba": 7, "N": 36, "O": 21, "Si": 31}, "density_g_per_cm3": 3.291, "youngs_modulus_gpa": 123.803, "mean_coordination": 4.571, "mean_bond_length_angstrom": 2.062, "formation_energy_ev_per_atom": -1.813, "bulk_modulus_gpa": 82.5, "shear_modulus_gpa": 49.525, "failures": [], "structure_from_the_learned_potential": {"cubic_cell_side_angstrom": 11.181, "positions_angstrom": {"Al": [[7.098, 4.987, 10.937], [1.795, 2.7, 7.919], [0.388, 7.012, 10.287], [9.725, 6.774, 1.516]], "Ba": [[8.827, 4.578, 6.776], [3.214, 0.785, 5.084], [4.127, 5.744, 9.59], [8.133, 3.773, 2.603], [7.169, 8.716, 0.129], [4.451, 2.16, 11.091], [1.926, 7.809, 2.629]], "N": [[5.748, 7.536, 4.839], [0.448, 3.469, 8.955], [4.553, 6.751, 2.344], [6.728, 2.366, 4.311], [10.395, 1.486, 3.615], [4.731, 5.876, 7.025], [2.959, 8.207, 9.083], [0.358, 1.519, 7.454], [0.242, 8.478, 9.145], [0.176, 11.166, 1.182], [4.495, 3.282, 5.959], [5.985, 0.184, 1.579], [7.242, 7.079, 6.806], [0.516, 6.589, 4.449], [9.303, 10.511, 3.461], [5.797, 8.04, 9.189], [10.548, 3.953, 4.839], [5.931, 2.728, 8.662], [10.934, 1.249, 10.259], [2.472, 0.45, 10.249], [8.619, 7.966, 9.093], [9.96, 10.452, 7.861], [5.698, 0.942, 6.543], [5.63, 4.63, 0.737], [6.804, 8.903, 2.753], [8.466, 0.626, 5.871], [8.869, 1.925, 8.492], [1.778, 10.334, 7.642], [4.535, 10.478, 8.514], [6.759, 4.913, 5.183], [0.35, 4.118, 2.486], [10.316, 5.81, 9.509], [8.417, 6.238, 0.359], [3.313, 1.597, 7.802], [8.91, 0.692, 1.11], [7.342, 5.736, 9.216]], "O": [[7.875, 3.418, 10.592], [6.194, 10.979, 4.311], [3.071, 4.417, 1.712], [1.819, 2.488, 3.553], [2.775, 4.168, 7.799], [4.453, 9.415, 3.081], [0.377, 5.541, 7.139], [0.154, 7.11, 0.824], [11.148, 10.902, 5.534], [1.818, 2.28, 0.903], [7.35, 10.93, 8.305], [4.937, 4.103, 3.357], [6.955, 1.093, 10.48], [8.33, 8.66, 4.917], [2.52, 5.388, 5.551], [9.29, 8.331, 2.162], [6.222, 9.542, 6.531], [9.579, 5.806, 2.972], [1.594, 5.887, 9.63], [9.467, 9.988, 10.437], [1.585, 7.771, 6.707]], "Si": [[7.29, 0.709, 0.796], [8.461, 9.023, 3.33], [9.875, 9.144, 9.01], [0.143, 2.915, 3.798], [8.836, 6.361, 9.869], [0.444, 5.115, 8.745], [10.896, 5.275, 3.785], [2.937, 0.125, 8.651], [5.968, 6.169, 5.955], [6.839, 1.022, 5.221], [3.648, 4.733, 6.535], [10.102, 0.108, 11.136], [7.107, 7.263, 8.47], [10.128, 0.352, 2.359], [8.676, 0.402, 7.597], [10.632, 2.121, 8.816], [5.366, 7.884, 3.243], [4.924, 2.278, 7.377], [6.96, 8.349, 5.729], [9.786, 0.293, 4.794], [1.635, 8.623, 8.135], [0.279, 11.046, 7.166], [1.844, 3.43, 2.1], [5.749, 3.664, 4.736], [7.4, 2.396, 9.423], [4.658, 5.067, 2.042], [5.921, 10.764, 7.532], [1.227, 6.34, 5.957], [4.422, 8.826, 8.863], [1.217, 0.995, 0.02], [5.849, 10.315, 2.893]]}}, "structure_relaxed_by_dft": {"cubic_cell_side_angstrom": 11.194, "positions_angstrom": {"Al": [[7.108, 4.972, 10.938], [1.792, 2.699, 7.904], [0.379, 7.002, 10.29], [9.729, 6.772, 1.53]], "Ba": [[8.831, 4.602, 6.785], [3.243, 0.725, 5.091], [4.137, 5.728, 9.574], [8.169, 3.784, 2.618], [7.197, 8.726, 0.15], [4.439, 2.169, 11.044], [2.002, 7.663, 2.533]], "N": [[5.735, 7.564, 4.851], [0.441, 3.474, 8.937], [4.605, 6.742, 2.34], [6.814, 2.397, 4.376], [10.405, 1.49, 3.625], [4.727, 5.882, 7.033], [2.964, 8.234, 9.146], [0.367, 1.504, 7.461], [0.242, 8.482, 9.167], [0.157, 0.022, 1.179], [4.504, 3.28, 5.954], [5.951, 0.207, 1.57], [7.232, 7.112, 6.822], [0.526, 6.616, 4.463], [9.317, 10.52, 3.457], [5.804, 8.057, 9.205], [10.552, 3.962, 4.852], [5.936, 2.749, 8.668], [10.939, 1.263, 10.26], [2.46, 0.454, 10.261], [8.632, 7.978, 9.118], [9.976, 10.456, 7.874], [5.704, 0.946, 6.567], [5.614, 4.613, 0.689], [6.802, 8.947, 2.766], [8.463, 0.58, 5.877], [8.874, 1.913, 8.489], [1.778, 10.334, 7.661], [4.529, 10.488, 8.524], [6.754, 4.943, 5.197], [0.36, 4.136, 2.505], [10.323, 5.81, 9.504], [8.435, 6.208, 0.368], [3.319, 1.596, 7.817], [8.899, 0.705, 1.116], [7.35, 5.747, 9.23]], "O": [[7.888, 3.402, 10.608], [6.111, 11.049, 4.303], [3.083, 4.438, 1.754], [1.824, 2.476, 3.563], [2.778, 4.16, 7.788], [4.434, 9.418, 3.067], [0.389, 5.553, 7.135], [0.133, 7.094, 0.816], [11.155, 10.898, 5.537], [1.827, 2.295, 0.904], [7.354, 10.919, 8.319], [5.012, 4.079, 3.329], [6.956, 1.087, 10.472], [8.326, 8.663, 4.913], [2.535, 5.397, 5.539], [9.256, 8.332, 2.14], [6.219, 9.577, 6.516], [9.6, 5.828, 3.001], [1.597, 5.892, 9.629], [9.475, 10.01, 10.457], [1.637, 7.767, 6.748]], "Si": [[7.274, 0.728, 0.793], [8.466, 9.042, 3.329], [9.894, 9.16, 9.033], [0.143, 2.925, 3.809], [8.847, 6.356, 9.889], [0.442, 5.118, 8.74], [10.917, 5.295, 3.817], [2.925, 0.124, 8.66], [5.96, 6.193, 5.966], [6.842, 1.021, 5.242], [3.655, 4.731, 6.526], [10.089, 0.139, 11.144], [7.119, 7.277, 8.489], [10.128, 0.366, 2.361], [8.68, 0.384, 7.608], [10.643, 2.12, 8.808], [5.377, 7.901, 3.25], [4.926, 2.285, 7.382], [6.953, 8.37, 5.735], [9.794, 0.287, 4.8], [1.646, 8.63, 8.171], [0.281, 11.045, 7.169], [1.848, 3.44, 2.115], [5.779, 3.669, 4.748], [7.408, 2.392, 9.426], [4.698, 5.057, 2.034], [5.918, 10.773, 7.546], [1.247, 6.357, 5.963], [4.428, 8.843, 8.902], [1.203, 1.006, 0.019], [5.827, 10.344, 2.888]]}}, "run_times": ["melt and quench on the learned potential PET-MAD-S 1.6 (with VASP's single points, to correct its pressure), 6 runs (99 to 103 atoms): 6,977 to 12,894 s each on 4 vCPUs (AMD EPYC).", "r²SCAN+rVV10 relaxation in VASP, 6 runs (99 to 103 atoms): 420 to 992 s each on 16 vCPUs (AMD EPYC, Intel Xeon).", "r²SCAN response to a field in VASP, 4 runs (99 to 103 atoms): 1,147 to 1,786 s each on 16 vCPUs (AMD EPYC).", "r²SCAN+rVV10 force constants in VASP, 4 runs (99 to 103 atoms): 534 to 772 s each on 16 vCPUs (AMD EPYC).", "r²SCAN+rVV10 elastic constants in VASP, 6 runs (99 to 103 atoms): 680 to 1,007 s each on 16 vCPUs (AMD EPYC, Intel Xeon).", "HSE06 levels in VASP, 4 runs (99 to 103 atoms): 141 to 213 s each on 16 vCPUs (AMD EPYC, Intel Xeon).", "r²SCAN optical spectrum in VASP, 4 runs (99 to 103 atoms): 518 to 765 s each on 16 vCPUs (AMD EPYC, Intel Xeon)."]}